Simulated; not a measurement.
{"series": "Ions by the loss of X from SiCpX3, in the gas", "what_changes": "the ligand X", "about": "These values are gathered from the members' own records, and the series may have further members that aren't given here. A pair of members is compared in the methods that have both. The methods disagree on it if two put it in opposite orders, each by more than any stated margin, and it's otherwise too close to tell if one is within that margin. Signs are counted likewise. A percentage is null where the mean size is within the margin. Agreement between methods doesn't show that they're right.", "quantities": [{"quantity": "the threshold at 0 K of dissociative attachment, with the electron on what is lost, in eV", "methods_and_checks": ["A threshold is the least energy that an electron has to bring for the parts at rest, with no barrier or resonance calculated, and a negative one means that the step gives out energy. Single points in PySCF, in a triple-zeta basis with diffuse functions (quadruple zeta for CCSD(T)), on ωB97X-D3(BJ) structures, with a shared spin–orbit shift and, unless the value is vertical, zero-point energy. A member may never have been made. Each ion has the lowest form that any start reached. Other isomers weren't searched for, and may lie lower. Thresholds of attachment aren't checked against measurements."], "members": [{"member": "e⁻ + SiCpH3 → SiCpH2 + H⁻ (X = H)", "ωB97M-V": 3.16, "PBE0-D3(BJ)": 3.09, "r²SCAN-D4": 3.0, "B2GP-PLYP-D3(BJ)": 3.31, "CCSD(T)": 3.18}, {"member": "e⁻ + SiCpMe3 → SiCpMe2 + CH3⁻ (X = Me)", "ωB97M-V": 3.97, "PBE0-D3(BJ)": 3.85, "r²SCAN-D4": 3.73, "B2GP-PLYP-D3(BJ)": 3.89, "CCSD(T)": 3.87}, {"member": "e⁻ + SiCpF3 → SiCpF2 + F⁻ (X = F)", "ωB97M-V": 3.66, "PBE0-D3(BJ)": 3.47, "r²SCAN-D4": 3.52, "B2GP-PLYP-D3(BJ)": 3.55, "CCSD(T)": 3.69}, {"member": "e⁻ + SiCpCl3 → SiCpCl2 + Cl⁻ (X = Cl)", "ωB97M-V": 1.26, "PBE0-D3(BJ)": 1.12, "r²SCAN-D4": 1.06, "B2GP-PLYP-D3(BJ)": 1.19, "CCSD(T)": 1.25}], "agreement": {"margin": 0.05, "all methods": {"on_each_member's_sign": {"agree": 4, "disagree": 0}, "on_each_pair's_order": {"agree": 6, "disagree": 0}}, "PBE0-D3(BJ) against ωB97M-V": {"on_each_member's_sign": {"agree": 4, "disagree": 0}, "on_each_pair's_order": {"agree": 6, "disagree": 0}, "mean_difference": -0.13, "mean_absolute_difference_as_percent_of_the_mean_size": 4.3, "mean_absolute_difference_in_changes_between_members_as_percent_of_their_mean_size": 4.4}, "r²SCAN-D4 against ωB97M-V": {"on_each_member's_sign": {"agree": 4, "disagree": 0}, "on_each_pair's_order": {"agree": 6, "disagree": 0}, "mean_difference": -0.185, "mean_absolute_difference_as_percent_of_the_mean_size": 6.1, "mean_absolute_difference_in_changes_between_members_as_percent_of_their_mean_size": 3.9}, "B2GP-PLYP-D3(BJ) against ωB97M-V": {"on_each_member's_sign": {"agree": 4, "disagree": 0}, "on_each_pair's_order": {"agree": 6, "disagree": 0}, "mean_difference": -0.0275, "mean_absolute_difference_as_percent_of_the_mean_size": 3.4, "mean_absolute_difference_in_changes_between_members_as_percent_of_their_mean_size": 9.2}, "CCSD(T) against ωB97M-V": {"on_each_member's_sign": {"agree": 4, "disagree": 0}, "on_each_pair's_order": {"agree": 6, "disagree": 0}, "mean_difference": -0.015, "mean_absolute_difference_as_percent_of_the_mean_size": 1.3, "mean_absolute_difference_in_changes_between_members_as_percent_of_their_mean_size": 4.9}}}, {"quantity": "the threshold at 0 K of dissociative ionisation, in eV", "methods_and_checks": ["A threshold is the least energy that an electron has to bring for the parts at rest, with no barrier or resonance calculated, and a negative one means that the step gives out energy. Single points in PySCF, in a triple-zeta basis with diffuse functions (quadruple zeta for CCSD(T)), on ωB97X-D3(BJ) structures, with a shared spin–orbit shift and, unless the value is vertical, zero-point energy. A member may never have been made. Each ion has the lowest form that any start reached. Other isomers weren't searched for, and may lie lower. The check that follows covers only the members that are marked as within it. On 16 measured thresholds of dissociative ionisation (of halomethanes, three hydrides and three carbonyls), ωB97M-V is off by a mean of 0.25 eV (2.1%), which passes the limit of 3% that was set beforehand, as do its trends."], "members": [{"member": "e⁻ + SiCpH3 → SiCpH2⁺ (rearranged) + H + 2 e⁻ (X = H)", "note": "SiCpH2⁺ has 1 new Si–C contact at a bonding distance (1.93 Å). So this value isn't comparable with an intact ion's.", "ωB97M-V": 9.92, "PBE0-D3(BJ)": 9.78, "r²SCAN-D4": 9.85, "B2GP-PLYP-D3(BJ)": 9.88, "CCSD(T)": 10.06}, {"member": "e⁻ + SiCpMe3 → SiCpMe2⁺ (rearranged) + CH3 + 2 e⁻ (X = Me)", "note": "SiCpMe2⁺ has 1 new Si–C contact at a bonding distance (1.95 Å). So this value isn't comparable with an intact ion's.", "ωB97M-V": 9.38, "PBE0-D3(BJ)": 9.23, "r²SCAN-D4": 9.1, "B2GP-PLYP-D3(BJ)": 9.31, "CCSD(T)": 9.49}, {"member": "e⁻ + SiCpF3 → SiCpF2⁺ (rearranged) + F + 2 e⁻ (X = F)", "note": "SiCpF2⁺ has 1 new Si–C contact at a bonding distance (1.89 Å). So this value isn't comparable with an intact ion's.", "ωB97M-V": 13.54, "PBE0-D3(BJ)": 13.33, "r²SCAN-D4": 13.45, "B2GP-PLYP-D3(BJ)": 13.56, "CCSD(T)": 13.73}, {"member": "e⁻ + SiCpCl3 → SiCpCl2⁺ (rearranged) + Cl + 2 e⁻ (X = Cl)", "note": "SiCpCl2⁺ has 1 new Si–C contact at a bonding distance (1.92 Å). So this value isn't comparable with an intact ion's.", "ωB97M-V": 11.2, "PBE0-D3(BJ)": 11.08, "r²SCAN-D4": 11.08, "B2GP-PLYP-D3(BJ)": 11.14, "CCSD(T)": 11.27}], "agreement": {"margin": 0.05, "all methods": {"on_each_member's_sign": {"agree": 4, "disagree": 0}, "on_each_pair's_order": {"agree": 6, "disagree": 0}}, "PBE0-D3(BJ) against ωB97M-V": {"on_each_member's_sign": {"agree": 4, "disagree": 0}, "on_each_pair's_order": {"agree": 6, "disagree": 0}, "mean_difference": -0.155, "mean_absolute_difference_as_percent_of_the_mean_size": 1.4, "mean_absolute_difference_in_changes_between_members_as_percent_of_their_mean_size": 2.0}, "r²SCAN-D4 against ωB97M-V": {"on_each_member's_sign": {"agree": 4, "disagree": 0}, "on_each_pair's_order": {"agree": 6, "disagree": 0}, "mean_difference": -0.14, "mean_absolute_difference_as_percent_of_the_mean_size": 1.3, "mean_absolute_difference_in_changes_between_members_as_percent_of_their_mean_size": 4.8}, "B2GP-PLYP-D3(BJ) against ωB97M-V": {"on_each_member's_sign": {"agree": 4, "disagree": 0}, "on_each_pair's_order": {"agree": 6, "disagree": 0}, "mean_difference": -0.0375, "mean_absolute_difference_as_percent_of_the_mean_size": 0.4, "mean_absolute_difference_in_changes_between_members_as_percent_of_their_mean_size": 2.1}, "CCSD(T) against ωB97M-V": {"on_each_member's_sign": {"agree": 4, "disagree": 0}, "on_each_pair's_order": {"agree": 6, "disagree": 0}, "mean_difference": 0.128, "mean_absolute_difference_as_percent_of_the_mean_size": 1.2, "mean_absolute_difference_in_changes_between_members_as_percent_of_their_mean_size": 2.8}}}, {"quantity": "the threshold at 0 K of dissociative attachment, with the electron on what remains, in eV", "methods_and_checks": ["A threshold is the least energy that an electron has to bring for the parts at rest, with no barrier or resonance calculated, and a negative one means that the step gives out energy. Single points in PySCF, in a triple-zeta basis with diffuse functions (quadruple zeta for CCSD(T)), on ωB97X-D3(BJ) structures, with a shared spin–orbit shift and, unless the value is vertical, zero-point energy. A member may never have been made. Each ion has the lowest form that any start reached. Other isomers weren't searched for, and may lie lower. Thresholds of attachment aren't checked against measurements."], "members": [{"member": "e⁻ + SiCpH3 → SiCpH2⁻ + H (X = H)", "ωB97M-V": 2.25, "PBE0-D3(BJ)": 2.18, "r²SCAN-D4": 2.21, "B2GP-PLYP-D3(BJ)": 2.29, "CCSD(T)": 2.29}, {"member": "e⁻ + SiCpMe3 → SiCpMe2⁻ + CH3 (X = Me)", "ωB97M-V": 2.69, "PBE0-D3(BJ)": 2.63, "r²SCAN-D4": 2.47, "B2GP-PLYP-D3(BJ)": 2.63, "CCSD(T)": 2.62}, {"member": "e⁻ + SiCpF3 → SiCpF2⁻ + F (X = F)", "ωB97M-V": 4.63, "PBE0-D3(BJ)": 4.57, "r²SCAN-D4": 4.75, "B2GP-PLYP-D3(BJ)": 4.73, "CCSD(T)": 4.81}, {"member": "e⁻ + SiCpCl3 → SiCpCl2⁻ + Cl (X = Cl)", "ωB97M-V": 2.1, "PBE0-D3(BJ)": 2.12, "r²SCAN-D4": 2.17, "B2GP-PLYP-D3(BJ)": 2.11, "CCSD(T)": 2.13}], "agreement": {"margin": 0.05, "all methods": {"on_each_member's_sign": {"agree": 4, "disagree": 0}, "on_each_pair's_order": {"agree": 5, "disagree": 0, "too_close_to_tell": 1}}, "PBE0-D3(BJ) against ωB97M-V": {"on_each_member's_sign": {"agree": 4, "disagree": 0}, "on_each_pair's_order": {"agree": 6, "disagree": 0}, "mean_difference": -0.0425, "mean_absolute_difference_as_percent_of_the_mean_size": 1.8, "mean_absolute_difference_in_changes_between_members_as_percent_of_their_mean_size": 3.4}, "r²SCAN-D4 against ωB97M-V": {"on_each_member's_sign": {"agree": 4, "disagree": 0}, "on_each_pair's_order": {"agree": 5, "disagree": 0, "too_close_to_tell": 1}, "mean_difference": -0.0175, "mean_absolute_difference_as_percent_of_the_mean_size": 3.9, "mean_absolute_difference_in_changes_between_members_as_percent_of_their_mean_size": 14.1}, "B2GP-PLYP-D3(BJ) against ωB97M-V": {"on_each_member's_sign": {"agree": 4, "disagree": 0}, "on_each_pair's_order": {"agree": 6, "disagree": 0}, "mean_difference": 0.0225, "mean_absolute_difference_as_percent_of_the_mean_size": 1.8, "mean_absolute_difference_in_changes_between_members_as_percent_of_their_mean_size": 6.4}, "CCSD(T) against ωB97M-V": {"on_each_member's_sign": {"agree": 4, "disagree": 0}, "on_each_pair's_order": {"agree": 6, "disagree": 0}, "mean_difference": 0.045, "mean_absolute_difference_as_percent_of_the_mean_size": 2.7, "mean_absolute_difference_in_changes_between_members_as_percent_of_their_mean_size": 9.5}}}]}